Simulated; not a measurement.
{"formula": "Ca6SbSe4", "space_group": "Cmcm", "property": "Bader charges", "method": {"name": "r²SCAN+rVV10, with Bader's analysis of the density", "program": "our DFT code", "known_error": "In our tests on over 100 crystals, our DFT code's and VASP's mean charges of an element differed by 0.01 e in the median, and by about 0.3 e at most, in perchlorates, where our DFT code's match a calculation with all the electrons."}, "notes": ["Sites are numbered by element in the order of the structure's list, and are given only where an element's atoms differ by 0.05 e or more.", "A Bader charge is not an oxidation state: in a salt it's usually smaller, and in an alloy it also counts how the atoms share the space.", "Our own script averages the atoms' charges, and gives any maximum of the density on a bond between two like atoms of a non-metal or metalloid to those atoms.", "Electrons between the atoms, as in an electride, count as an atom's unless the density has a maximum there.", "The values leave out spin–orbit coupling.", "The remaining notes are on the crystal's structure and ground state.", "r²SCAN+rVV10 can give a metal moments that are too large, or that the real one lacks, and can choose the wrong order."], "caution": "The crystal's structure or ground state is in some doubt; see the notes after the results.", "structure": {"cell": {"a": 4.252, "b": 13.724, "c": 21.015}, "sites": [["Ca", "4a", 0, 0, 0], ["Ca", "4c", 0, 0.1681, 0.25], ["Ca", "8f", 0, 0.2707, 0.5873], ["Ca", "8f", 0, 0.4563, 0.1664], ["Sb", "4c", 0, 0.8357, 0.25], ["Se", "8f", 0, 0.0926, 0.1228], ["Se", "8f", 0, 0.3622, 0.0426]], "relaxed_in": "r²SCAN+rVV10", "starting_structure": "a calculated one from the Alexandria database"}, "values": {"mean_charges_e": {"Ca": 1.42, "Sb": -2.1, "Se": -1.53}, "charges_of_unlike_sites_e": {"Ca1": 1.49, "Ca2": 1.36, "Ca3": 1.49, "Ca4": 1.35}, "mean_basin_volumes_Å3": {"Ca": 15.2, "Sb": 55.8, "Se": 38.5}, "electrons_outside_the_atoms_per_formula_unit": 0.3}, "ground_state": {"method": "r²SCAN+rVV10", "program": "our DFT code", "energy_above_hull_meV_per_atom": 52, "magnetic_order": "ferromagnetic", "kind_of_order_is_decided_in_this_method": false}, "notes_on_the_results": {"notes": ["The density has maxima away from the nuclei, whose 0.30 electrons per formula unit belong to no atom.", "The remaining notes are on the crystal's structure and ground state.", "The magnetic order is undecided, since a rougher run with opposed spins, which are slight within the atomic spheres, ended near or below parallel spins and wasn't followed up.", "The ground state's bands, in r²SCAN+rVV10, touch or overlap only slightly, and that functional can close a real gap."]}, "run_times": {"this_property": ["Our DFT code, r²SCAN+rVV10 single point with Bader charges (22 atoms, 160 k-points, spin-polarised): 2.1 min on 16 vCPUs (Intel Xeon)."]}}